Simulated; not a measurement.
{"formula": "K4TiS4", "space_group": "P4_2/nmc", "property": "spin–orbit splittings at the band edges", "method": {"name": "r²SCAN with spin–orbit coupling", "program": "dft", "known_error": "In our tests on 11 semiconductors with no atom heavier than tellurium, r²SCAN's split-off energies were typically 5% under the measured ones (in Carrier and Wei, arXiv:cond-mat/0403409), while its gaps are usually too narrow, and its spin splittings have had only one test against measurement (Sakano et al., arXiv:1205.3005)."}, "notes": ["The bands, and so the gap, were made self-consistent with spin–orbit coupling, with no atom moved.", "The crystal has an inversion, which with time reversal keeps every level twofold, so no band's spins are split.", "The remaining notes are on the crystal's structure and ground state.", "The gap in r²SCAN+rVV10 is typically 20 to 30% too narrow, by our tests."], "caution": "The crystal's structure or ground state is in some doubt; see the notes after the results.", "values": {"r²SCAN_gap_without_the_coupling_eV": 2.91, "r²SCAN_gap_with_the_coupling_eV": 2.91, "valence_top_at": "Γ", "conduction_bottom_at": "Γ", "valence_spin_splitting_meV": 0, "valence_spin_splitting_coefficient_α_eV_Å": 0, "conduction_spin_splitting_meV": 0, "conduction_spin_splitting_coefficient_α_eV_Å": 0}, "structure": {"origin_choice": 2, "cell": {"a": 8.766, "c": 6.811}, "sites": [["K", "8g", 0.25, 0.028, 0.6006], ["Ti", "2a", 0.75, 0.25, 0.75], ["S", "8g", 0.25, 0.537, 0.061]], "relaxed_in": "r²SCAN+rVV10", "starting_structure": "a calculated one from the Alexandria database"}, "ground_state": {"method": "r²SCAN+rVV10", "program": "dft", "energy_above_hull_meV_per_atom": 13, "magnetic_order": "none"}, "notes_on_the_results": {"notes": ["Without the coupling, neither edge is a threefold level that lies clear of the other bands, so no split-off energy is given.", "The remaining notes are on the crystal's structure and ground state.", "The crystal lies 13 meV per atom above another structure of this formula, one built by analogy with a form of K₄GeS₄, in space group P-43n."]}, "run_times": {"this_property": ["r²SCAN single point, 2 runs (18 atoms): 17 s (16 k-points) and 30 s (72 k-points) on 4 vCPUs (Intel Xeon).", "r²SCAN single point with band energies (18 atoms, 16 k-points, bands at 27 k-points): 9 s on 16 vCPUs (Intel Xeon).", "r²SCAN single point with band energies (18 atoms, 16 k-points, bands at 7 k-points): 13 s on 4 vCPUs (Intel Xeon).", "r²SCAN+SOC single point with band energies (18 atoms, 16 k-points, with a search for the band edges over many further k-points): 22 s on 16 vCPUs (Intel Xeon).", "Together these used 12 vCPU-minutes."]}}